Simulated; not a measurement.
{"material": "amorphous SiO₂/largely crystalline HfO₂ with an oxide layer of 50% P and 50% Y", "family": "dipole layers between amorphous silica and largely crystalline hafnia", "design": {"dopant": "P", "codopant": "Y", "share": 50}, "added_cations_1e14_per_cm2": {"P": 3.63, "Y": 3.63}, "method": "Learned potentials made this structure. NEP89 quenched the two films, and PET-MAD relaxed them, and then, with every mass set to 25 u, melted the middle of the stack at 5000 K, held it at 3200 K for 4.5 ps, cooled it to 1400 K in 9 ps and then to 100 K, and relaxed it. r²SCAN at 500 eV (PAW, Γ point, dipole correction) then relaxed it for up to 12 steps, towards 0.12 eV/Å. Atoms tagged 0 stayed where the potentials put them, and those tagged 2 moved as one body. A threshold shift is the vacuum step of a blank, which is the same stack with a layer of HfO₂, less this stack's. In trials with P alone, no chain of bonds joined the silica to the hafnia in 3 of 16 cells. The shift of such a cell is that of two separate faces with the oxide between them, and not of a bonded gate stack.", "check_against_measurements": "This method missed its check: for six elements, differences between mean shifts were 0.32 V off, where 0.25 was allowed and predicting no change gives 0.44. That supports a large change's direction, and not its size. The other quantities are unchecked. No measured shift was compared for P. Measured with Y alone, in other stacks: −0.14 V for 0.1 nm of its oxide, and −0.22 V for 0.7 nm (Zheng et al., IEEE Transactions on Electron Devices, 2022).", "limits": "There is no silicon channel, gate metal or fixed charge, and the layer was put at the interface by hand. The potentials have no explicit long-range electrostatics. PET-MAD's energies favour large dipoles more than r²SCAN's do, so it probably exaggerates differences between layers. The slab's free faces can set its gap.", "note": "This is one small glass. Its step scatters by about 0.8 V from glass to glass, so only the mean of many is a prediction. A state's shares are as the DFT code divides it among the atoms, and another division would give other shares.", "caution": "Some of these results are doubtful; see the notes after them.", "zero_of_the_shifts": "The blank only adds HfO₂ to HfO₂, which should shift nothing, yet its vacuum step lies 0.26 ± 0.05 V from that of the stack with no layer, for an unknown cause. So the zero of these shifts is unsure by about that much, and those from the blank were mostly more negative than the measured ones.", "threshold_shift_of_all_cells_V": {"mean": -0.352, "standard_error": 0.103, "cells": 126, "mean_from_the_stack_with_no_layer": -0.091}, "r2SCAN": {"vacuum_step_hafnia_less_silica_eV": -1.633, "slab_gap_eV": 4.435, "highest_filled_state_shares": {"O": 0.94, "Si": 0.0, "Hf": 0.06, "P": 0.0, "Y": 0.0}, "lowest_empty_state_shares": {"O": 0.4, "Si": 0.0, "Hf": 0.59, "P": 0.0, "Y": 0.01}, "threshold_shift_V": 0.244, "largest_force_left_eV_per_angstrom": 0.139, "dopants": {"P": {"effective_coordination_number": 3.95, "oxygen_bond_angstrom": 1.539, "share_of_its_oxygens_on_Si": 0.25, "share_of_its_oxygens_on_Hf": 0.38}, "Y": {"effective_coordination_number": 5.08, "oxygen_bond_angstrom": 2.259, "share_of_its_oxygens_on_Si": 0.3, "share_of_its_oxygens_on_Hf": 0.45}}, "Si_O_Si_bridges": 44, "oxygens_on_one_Si": 8, "O_O_bonds": 0}, "structure_from_the_learned_potentials": {"cell_angstrom": [10.5, 10.5, 30.0], "elements": "O O O Si O O Si Si O O O O O O Si O O Si Si O O O Si O O Si Si Si Si O O O Si Si O O O O O O O O O Si O Si O O O O O O Si Si Si O Si O Si O Si O O Si O Si Si O O O O O O O Hf O O O Hf O O O Hf O O O O Hf Hf Hf O Hf Hf Hf O Hf Hf O Hf O Hf Hf O O O Hf Hf O O O O O Hf O O O Hf O O O Hf Hf O Hf O Hf Hf O O O O O O O O O Hf O O O O O O O O O O O P O O O O P P Y O O Y Y O O O Y O O P O", "tags": "001010111011001110000110000011110101011110001100110011000111111100001100212122211211121222112121112111212212211112122212222121111112221122221212111111111111111111111111", "positions_angstrom": [[1.993, 1.491, 8.982], [4.124, 2.274, 7.585], [4.48, 8.424, 13.987], [9.264, 4.665, 6.06], [1.757, 9.679, 12.218], [5.684, 2.677, 5.553], [4.58, 9.874, 9.631], [3.818, 3.992, 11.278], [8.468, 0.757, 10.671], [8.797, 4.752, 7.615], [8.443, 8.858, 10.261], [1.032, 5.744, 9.752], [2.145, 7.383, 8.045], [10.11, 0.345, 8.737], [6.536, 5.32, 10.836], [0.453, 7.91, 14.353], [3.576, 3.565, 9.753], [0.971, 0.713, 7.974], [4.201, 2.12, 5.979], [4.209, 0.537, 5.617], [8.827, 8.846, 6.07], [4.282, 2.693, 12.119], [8.715, 10.249, 9.395], [0.707, 1.694, 6.691], [6.186, 9.282, 6.049], [2.077, 8.446, 6.812], [9.853, 7.606, 6.38], [4.667, 9.713, 6.438], [5.117, 1.357, 11.793], [6.745, 9.029, 12.522], [7.644, 4.635, 11.794], [6.685, 4.696, 9.319], [0.854, 7.152, 9.009], [9.091, 4.008, 11.41], [7.365, 2.613, 7.684], [5.012, 5.086, 11.33], [4.688, 10.034, 8.026], [3.308, 9.043, 10.213], [1.95, 7.063, 11.794], [0.776, 8.407, 10.027], [4.594, 0.129, 12.708], [10.065, 7.369, 8.006], [2.804, 2.816, 5.406], [7.881, 3.848, 8.602], [4.8, 0.874, 10.271], [8.28, 1.338, 12.184], [1.689, 9.894, 7.417], [1.978, 3.761, 7.683], [10.323, 5.013, 11.823], [6.894, 6.873, 10.944], [3.549, 8.567, 6.137], [7.71, 10.076, 8.073], [5.508, 9.538, 13.48], [1.285, 5.619, 11.365], [2.926, 2.761, 8.552], [8.186, 3.61, 5.387], [1.425, 3.113, 6.298], [5.868, 9.031, 10.055], [1.988, 8.598, 11.1], [8.723, 0.522, 13.573], [7.028, 8.46, 10.982], [9.215, 2.652, 12.282], [6.671, 1.617, 12.219], [10.428, 7.082, 15.568], [9.304, 6.249, 5.644], [7.235, 2.443, 6.062], [7.643, 9.903, 6.463], [7.726, 0.898, 5.771], [8.939, 3.548, 9.835], [2.408, 4.548, 11.832], [0.268, 4.088, 5.727], [0.856, 7.983, 5.828], [8.323, 4.77, 24.56], [9.085, 8.323, 20.996], [1.778, 3.017, 24.184], [8.342, 4.29, 15.104], [8.32, 1.271, 24.556], [0.307, 10.018, 22.799], [9.693, 8.268, 23.086], [4.163, 1.29, 20.947], [0.184, 7.904, 16.988], [0.305, 3.02, 22.797], [1.864, 8.606, 17.87], [2.919, 8.666, 16.257], [9.552, 4.601, 20.906], [3.03, 10.025, 22.601], [3.664, 7.132, 18.558], [1.779, 10.018, 24.186], [1.779, 6.517, 24.18], [7.03, 6.518, 24.188], [3.096, 5.656, 15.786], [2.862, 3.056, 20.399], [4.445, 8.27, 23.083], [2.812, 9.999, 20.585], [3.073, 8.27, 24.552], [8.166, 10.124, 20.526], [8.252, 6.386, 20.471], [7.406, 5.054, 17.134], [7.026, 3.018, 24.185], [1.598, 1.091, 20.557], [3.074, 6.464, 20.436], [7.82, 3.001, 16.789], [0.63, 1.269, 24.612], [9.336, 3.024, 18.654], [3.074, 4.768, 24.551], [9.693, 1.268, 23.085], [7.937, 3.106, 20.389], [5.882, 8.272, 24.613], [5.555, 3.017, 22.795], [3.922, 10.004, 18.939], [6.566, 9.943, 19.303], [9.448, 1.281, 20.879], [5.488, 1.22, 19.258], [3.032, 6.52, 22.597], [3.947, 2.58, 18.758], [5.558, 6.52, 22.798], [4.44, 1.268, 23.085], [0.632, 4.771, 24.61], [9.265, 10.174, 18.804], [8.281, 10.019, 22.602], [7.028, 10.018, 24.185], [9.691, 4.769, 23.085], [8.324, 8.268, 24.558], [5.299, 8.362, 18.909], [0.632, 8.266, 24.611], [0.143, 4.682, 19.117], [0.101, 1.24, 19.174], [6.09, 8.169, 17.096], [6.845, 2.572, 18.523], [1.676, 4.963, 20.389], [7.017, 4.786, 20.486], [8.28, 6.518, 22.602], [0.308, 6.518, 22.791], [5.881, 4.768, 24.61], [9.46, 6.283, 18.859], [9.04, 1.649, 15.901], [4.444, 4.768, 23.081], [5.879, 1.268, 24.611], [3.026, 3.014, 22.598], [3.072, 1.27, 24.561], [4.095, 4.753, 20.886], [8.277, 3.022, 22.601], [4.275, 8.211, 20.95], [5.56, 10.019, 22.792], [5.392, 0.603, 17.191], [1.399, 0.113, 17.949], [0.574, 5.57, 15.516], [8.771, 6.76, 15.773], [1.827, 5.023, 16.3], [6.88, 1.406, 20.785], [3.942, 1.252, 15.324], [6.283, 2.286, 15.644], [1.532, 5.462, 17.752], [9.372, 0.395, 15.032], [7.697, 5.543, 15.684], [8.343, 8.429, 17.537], [6.48, 6.114, 15.016], [6.983, 7.472, 19.457], [1.984, 9.408, 14.261], [4.644, 7.204, 15.773], [8.75, 9.696, 15.739], [1.788, 8.346, 19.964], [6.05, 10.405, 14.821], [2.719, 1.814, 17.132], [0.391, 0.321, 14.901], [1.361, 2.879, 18.853], [5.405, 1.016, 15.726], [1.828, 3.515, 16.155]]}, "structure_after_r2SCAN": {"cell_angstrom": [10.5, 10.5, 30.0], "elements": "O O O Si O O Si Si O O O O O O Si O O Si Si O O O Si O O Si Si Si Si O O O Si Si O O O O O O O O O Si O Si O O O O O O Si Si Si O Si O Si O Si O O Si O Si Si O O O O O O O Hf O O O Hf O O O Hf O O O O Hf Hf Hf O Hf Hf Hf O Hf Hf O Hf O Hf Hf O O O Hf Hf O O O O O Hf O O O Hf O O O Hf Hf O Hf O Hf Hf O O O O O O O O O Hf O O O O O O O O O O O P O O O O P P Y O O Y Y O O O Y O O P O", "tags": "001010111011001110000110000011110101011110001100110011000111111100001100212122211211121222112121112111212212211112122212222121111112221122221212111111111111111111111111", "positions_angstrom": [[1.993, 1.491, 8.982], [4.124, 2.274, 7.585], [4.291, 8.015, 13.522], [9.264, 4.665, 6.06], [1.723, 9.733, 12.146], [5.684, 2.677, 5.553], [4.626, 9.848, 9.612], [3.817, 3.939, 11.31], [8.383, 0.719, 10.621], [8.797, 4.752, 7.615], [8.482, 8.813, 10.209], [1.059, 5.778, 9.8], [2.145, 7.383, 8.045], [10.11, 0.345, 8.737], [6.55, 5.228, 10.837], [-0.11, 7.332, 13.885], [3.544, 3.559, 9.778], [0.971, 0.713, 7.974], [4.201, 2.12, 5.979], [4.209, 0.537, 5.617], [8.827, 8.846, 6.07], [4.214, 2.596, 12.122], [8.717, 10.227, 9.37], [0.707, 1.694, 6.691], [6.186, 9.282, 6.049], [2.077, 8.446, 6.812], [9.853, 7.606, 6.38], [4.667, 9.713, 6.438], [5.098, 1.277, 11.804], [6.69, 8.807, 12.392], [7.678, 4.584, 11.804], [6.644, 4.59, 9.332], [0.854, 7.152, 9.009], [9.112, 3.933, 11.404], [7.365, 2.613, 7.684], [5.05, 4.993, 11.388], [4.688, 10.034, 8.026], [3.345, 9.025, 10.192], [1.866, 7.137, 11.866], [0.788, 8.43, 9.99], [4.598, -0.018, 12.628], [10.065, 7.369, 8.006], [2.804, 2.816, 5.406], [7.881, 3.848, 8.602], [4.854, 0.835, 10.255], [8.232, 1.272, 12.139], [1.689, 9.894, 7.417], [1.978, 3.761, 7.683], [10.35, 4.928, 11.821], [6.951, 6.764, 10.764], [3.549, 8.567, 6.137], [7.71, 10.076, 8.073], [5.342, 9.183, 13.236], [1.278, 5.629, 11.41], [2.926, 2.761, 8.552], [8.186, 3.61, 5.387], [1.425, 3.113, 6.298], [5.892, 8.939, 9.949], [2.001, 8.66, 11.035], [8.674, 0.319, 13.433], [7.056, 8.345, 10.855], [9.212, 2.554, 12.248], [6.64, 1.591, 12.228], [10.011, 6.442, 15.117], [9.304, 6.249, 5.644], [7.235, 2.443, 6.062], [7.643, 9.903, 6.463], [7.726, 0.898, 5.771], [8.954, 3.533, 9.819], [2.461, 4.62, 11.876], [0.268, 4.088, 5.727], [0.856, 7.983, 5.828], [7.832, 4.069, 24.127], [8.691, 7.655, 20.594], [1.287, 2.316, 23.751], [7.958, 3.611, 14.798], [7.829, 0.569, 24.123], [-0.184, 9.317, 22.366], [9.202, 7.566, 22.653], [3.643, 0.569, 20.514], [-0.19, 7.223, 16.536], [-0.186, 2.318, 22.364], [1.537, 7.873, 17.488], [2.521, 7.936, 15.801], [9.09, 3.953, 20.474], [2.539, 9.324, 22.168], [3.214, 6.399, 18.164], [1.288, 9.317, 23.754], [1.288, 5.815, 23.747], [6.539, 5.816, 23.755], [2.732, 5.042, 15.37], [2.324, 2.317, 19.935], [3.954, 7.569, 22.65], [2.307, 9.289, 20.133], [2.582, 7.569, 24.12], [7.562, 9.386, 20.123], [7.848, 5.791, 20.013], [6.909, 4.512, 16.72], [6.535, 2.316, 23.752], [1.09, 0.396, 20.128], [2.605, 5.75, 20.02], [7.397, 2.46, 16.574], [0.139, 0.568, 24.18], [8.776, 2.41, 18.29], [2.582, 4.066, 24.118], [9.202, 0.567, 22.652], [7.433, 2.542, 20.013], [5.391, 7.57, 24.18], [5.064, 2.316, 22.362], [3.267, 9.148, 18.367], [5.697, 9.265, 19.373], [8.946, 0.526, 20.47], [5.022, 0.644, 18.911], [2.541, 5.818, 22.164], [3.341, 1.756, 18.285], [5.066, 5.818, 22.365], [3.949, 0.566, 22.652], [0.141, 4.069, 24.177], [8.543, 9.527, 18.364], [7.79, 9.317, 22.169], [6.537, 9.317, 23.752], [9.2, 4.067, 22.652], [7.832, 7.567, 24.125], [4.828, 7.676, 18.47], [0.141, 7.564, 24.178], [-0.322, 4.002, 18.664], [-0.468, 0.498, 18.769], [5.636, 7.473, 16.658], [6.262, 2.131, 18.223], [1.202, 4.233, 19.919], [6.554, 4.256, 20.072], [7.789, 5.817, 22.169], [-0.184, 5.816, 22.358], [5.39, 4.067, 24.177], [9.03, 5.612, 18.39], [8.837, 1.122, 15.874], [3.953, 4.067, 22.648], [5.388, 0.566, 24.178], [2.535, 2.312, 22.165], [2.581, 0.568, 24.128], [3.598, 4.008, 20.447], [7.786, 2.32, 22.168], [3.792, 7.488, 20.518], [5.068, 9.318, 22.359], [5.475, -0.197, 17.054], [0.805, -0.687, 17.648], [0.238, 4.978, 14.989], [8.364, 6.101, 15.331], [1.448, 4.384, 15.811], [6.429, 0.811, 20.377], [3.69, 0.415, 15.399], [5.924, 1.629, 15.453], [1.074, 4.735, 17.269], [9.194, -0.033, 14.893], [7.283, 4.894, 15.258], [7.942, 7.764, 17.053], [6.114, 5.438, 14.49], [6.712, 7.044, 18.972], [1.53, 8.695, 13.95], [4.298, 6.596, 15.182], [8.533, 9.199, 15.383], [1.303, 7.584, 19.583], [5.858, 9.752, 14.704], [1.979, 1.078, 16.615], [0.236, -0.143, 14.85], [0.771, 2.143, 18.374], [5.187, 0.292, 15.644], [1.452, 2.886, 15.599]]}, "notes_on_the_results": {"known_limit": "The melt's height was fixed by an assumed volume for each oxide, mostly near its crystal's, so the added thickness largely repeats that input, and says little about which volumes suit a glass. Also, the blank's own HfO₂ opens about two Si–O–Si bridges a cell, and leaves about four more oxygens on one Si, so a gain in bridges against the blank needn't mean that a layer makes any. "}, "run_times": ["melt and quench of 2 cells with the learned potential PET-MAD, 64 runs (168 atoms): 2,067 to 4,628 s each on 4 vCPUs (AMD EPYC, Intel Xeon).", "r²SCAN relaxation, 128 runs (168 atoms): 126 to 1,154 s each on 16 vCPUs (AMD EPYC, Intel Xeon).", "HSE06 single point, 4 runs (168 atoms): 426 to 1,003 s each on 16 vCPUs (AMD EPYC, Intel Xeon)."]}